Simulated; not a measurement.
{"formula": "K3RuCl6", "space_group": "P2_1/c", "property": "relaxed structure and formation energy", "method": {"name": "r²SCAN+rVV10", "program": "dft"}, "notes": ["A learned potential took the relaxation's first steps, and DFT finished it. No distortion of lower symmetry was looked for, except any that an order of spins or orbitals brings, so the crystal may be unstable against one.", "The hull is built from a list of measured and predicted phases of these elements, in the same method. Most of those were relaxed by a learned potential and then loosely by DFT, which in a few left the potential's cell as it was.", "In our tests the cohesive energies of 22 transition metals missed by 0.4 eV per atom on average, and a compound carries its elements' errors in proportion.", "A label such as K1 counts that element's sites, in the structure's order.", "The formation energy is relative to bcc K, hcp Ru and Cl₂ molecules.", "Our list of phases has no other structure of this formula, so none was compared.", "Without a U, the gap in r²SCAN+rVV10 of a compound with moments on an open d shell can be several times too narrow.", "The calculation leaves out spin–orbit coupling, which is strong on Ru, and can change or remove the moments, and with them the order and any gap.", "r²SCAN+rVV10 can choose the wrong magnetic order, or give one to a crystal that really has none."], "caution": "Some of these results are doubtful; see the notes after them.", "values": {"formation_energy_eV_per_atom": -1.71, "energy_above_hull_meV_per_atom": 23, "cohesive_energy_eV_per_atom": 3.44, "band_gap_eV": 0.59, "gap_is_direct": true, "least_direct_gap_eV": 0.59, "density_g_per_cm3": 2.65, "volume_Å3_per_atom": 26.98, "magnetic_order": "ferromagnetic", "kind_of_order_is_decided_in_this_method": false, "net_moment_μB_per_formula_unit": 1.0, "dimensions_of_bonding": 3, "is_polar": false, "nearest_neighbours_Å": {"Ru–Cl": 2.37, "K–Cl": 2.98}, "neighbours": {"K1": "6 Cl (2 at 2.98 and 4 at 3.01 Å) [KCl₆ octahedron, angles 87 to 93°]", "K2": "8 Cl at 3.08 to 3.66 Å [1 more Cl at 4.04 Å]", "Ru": "6 Cl (2 at 2.37 and 4 at 2.38 Å) [RuCl₆ octahedron]", "Cl1": "1 Ru at 2.37 Å and 3 K (1 at 2.98, 1 at 3.10 and 1 at 3.13 Å)", "Cl2": "1 Ru at 2.38 Å and 4 K at 3.01 to 3.66 Å", "Cl3": "1 Ru at 2.38 Å and 4 K at 3.01 to 3.46 Å"}, "lowest_mixture_of_other_formulas": [{"formula": "K3Ru2Cl9", "space_group": "P6_3/mmc", "share_of_atoms": 0.7, "formation_energy_eV_per_atom": -1.495, "structure_is_by_analogy": true}, {"formula": "KCl", "space_group": "Fm-3m", "share_of_atoms": 0.3, "formation_energy_eV_per_atom": -2.288, "structure_is_from": "the Materials Project"}], "energy_above_that_mixture_meV_per_atom": 23}, "structure": {"cell": {"a": 6.931, "b": 7.565, "c": 12.336, "beta": 123.46}, "sites": [["K", "2a", 0, 0, 0], ["K", "4e", 0.2884, 0.0865, 0.7565], ["Ru", "2d", 0.5, 0, 0.5], ["Cl", "4e", 0.1807, 0.0237, 0.2814], ["Cl", "4e", 0.2657, 0.6612, 0.0514], ["Cl", "4e", 0.4009, 0.2262, 0.0528]], "relaxed_in": "r²SCAN+rVV10", "before_relaxation": {"source": "a calculated one from the Alexandria database", "space_group": "P2_1/c", "cell": {"a": 7.302, "b": 7.586, "c": 12.654, "beta": 124.11}, "sites": [["K", "2a", 0, 0, 0], ["K", "4e", 0.2778, 0.0729, 0.7549], ["Ru", "2d", 0.5, 0, 0.5], ["Cl", "4e", 0.1825, 0.0273, 0.2859], ["Cl", "4e", 0.2863, 0.6694, 0.0535], ["Cl", "4e", 0.3963, 0.2341, 0.0558]]}}, "notes_on_the_results": {"notes": ["Another state ties with parallel spins, which are shown by convention.", "The lowest orders that were compared lie within 1 meV per magnetic atom of each other, so in this method the crystal would order only below about 10 K, if at all, unless other pairs of spins couple more strongly.", "The magnetic order is undecided, since the lowest states are too close to rank with confidence.", "The gap depends on the order: in r²SCAN+rVV10 and on the same k-points, another state, with opposed spins and no net moment, has a gap that is 0.07 eV wider.", "The band gap is direct, at Γ. Both edges of the gap belong to the minority spin."], "on_the_method": {"known_error": "On compounds with a large volume per atom in our tests, it missed measured formation enthalpies by 0.06 eV per atom and volumes by 1.7% on average. Its competing phases and elements may have used any of our builds. Put on one zero, their energies agreed within 0.13 meV per atom in nine of ten, but about one magnetic run in fifty ended in another state."}}, "run_times": {"relaxation_and_ground_state": ["The learned potential PET-MAD, first guess at the structure, which DFT may not use (20 atoms): 13 s on 4 vCPUs (Intel Xeon).", "r²SCAN+rVV10 single point, 12 runs (spin-polarised): from 12 s (20 atoms, 24 k-points, light settings) to 2.1 min (40 atoms, 40 k-points) on 16 vCPUs (Intel Xeon), summing to 7.9 min.", "r²SCAN+rVV10 single point (20 atoms, 24 k-points, light settings): 23 s on 4 vCPUs (Intel Xeon).", "r²SCAN+rVV10 relaxation (20 atoms, 36 k-points, spin-polarised, 6 steps): 27 s on 16 vCPUs (AMD EPYC).", "r²SCAN+rVV10 single point with band energies, 2 runs (20 atoms, 80 k-points, spin-polarised): 33 s (bands at 5 k-points) and 64 s (bands at 98 k-points) on 16 vCPUs (Intel Xeon).", "Together these used 2.7 vCPU-hours."]}}